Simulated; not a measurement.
{"fragment": "Si", "formula": "Si", "covered_by": "O*, 15 in the cell, or 12.1 a nm²", "face": "tetragonal MoSi₂(112)", "about": "Part of a network of reactions for the thermal atomic layer deposition of MoSi2 on itself. The slab was cut from the crystal at rev-vdW-DF2's lattice (a = 3.215, c = 7.867 Å), and is 8.3 Å thick, with its lowest 57% of atoms held and Si outermost. In rev-vdW-DF2 it had the lowest surface energy of 19 endings of 9 low-index faces that aren't polar, each in its smallest cell, at chemical potentials midway between those of the film's equilibria with its two neighbouring solids. In rev-vdW-DF2's tests of this slab with Cl, CO and an adatom, a finer k-mesh than the energies' moved an energy of adsorption by up to 0.02 eV (1.8%), a wider cell (where the site was the same) by 0.03 eV (2.3%), and more held layers by 0.09 eV (7.4%), where the percentages are of those energies' mean size. Its outer atoms shift off their symmetric places, in patterns that lie within 0.02 eV a cell of one another. The film is taken to be this form of the crystal, though it may grow in another, or be amorphous.", "method": "Plane-wave PAW DFT in our DFT code. rev-vdW-DF2 made the structures and vibrations, from starts that learned potentials proposed, and r²SCAN+rVV10, optB88-vdW and RPBE are single points on those structures. optB88-vdW is close kin to rev-vdW-DF2, so their agreement shows little. RPBE has no dispersion, so it binds large fragments too weakly, to the slab and to each other. A star marks what is adsorbed. Energies are electronic, with no zero-point energy unless they say so. PET-MAD ran with D3 dispersion. The slab is Mo24Si60, with its lowest 48 atoms held, in a cell of 1.24 nm² by 22.5 Å, with a dipole correction. Its k-mesh is 2×2 shifted for structures and 3×3 for energies, which are extrapolated from a Gaussian smearing of 0.2 eV. Each energy had a search for lower electronic states. rev-vdW-DF2's also tested for a magnet, and the other methods have spin only where it found one. In a bond or a structure the slab's atoms are marked (s) and the layer's (l), and z is from the slab's highest atom under the layer alone. Atoms count as bonded within 1.22 times the sum of their covalent radii plus 0.1 Å, and hollows of different stacking aren't told apart. Wavenumbers are with the slab held still, so by the reduced mass the stretch of a bond to one of its atoms is too low, by up to about half where that atom is much the lighter. The layer is held still too, so the stretch of a heavy atom's bond to one of its light atoms can be several times too low. The layer's copies are spectators, and whatever the equation names is added to them. Every structure has that same count, which stay whole on the slab but are arranged anew, and its energy is taken against the layer alone, as its own search arranged it, which needn't be the lowest way. What is added can squeeze the spectators into the rest of a small cell, which can cost more than on a wide face at this coverage. Only a metal atom that is added, bare or in a complex, may bond to spectators, and not if one of its ligands is their like. Any other bond to one counts as another species, and so as another step. Whether such a layer would form, or last at a process's temperature, isn't tested here.", "the_layer_alone_in_rev-vdW-DF2": {"copies_by_their_bonds": {"O to 2 Si": 9, "O to 1 Mo and 2 Si": 6}, "it_rebuilds_the_face": "It moves atoms of the slab by up to about 1.5 Å."}, "known_errors": ["Against 9 binding energies of H, O and small molecules on Ru, Rh and Ir, derived from measurements, the mean absolute error was 0.33 eV (29% of the mean size) in rev-vdW-DF2, 0.49 (43%) in r²SCAN+rVV10, 0.33 (29%) in optB88-vdW and 0.29 (25%) in RPBE. In rev-vdW-DF2, all of them were too strong. RPBE's error is mostly that of NH₃ and two alkanes, which it binds too weakly or not at all. In rev-vdW-DF2, 7 differences between them of over 0.2 eV (0.61 on average) were 25% off, and 100% had the right sign. So rev-vdW-DF2 missed our pass mark (0.2 eV and 25%, with differences under 50% off and 85% right in sign). Trends between faces are barely tested. No measured case had a halogen, a precursor or a large ligand, or was on Mo or a compound.", "No measured case had B, Si, P, a bare cluster or a C–C scission, and the error in an energy of formation grows with each atom.", "That check is of clean faces. Among spectators only two values were checked, water's binding among O on Ru and CO's barrier to burning among O on Rh (with 0.44 of a layer, against the measured 0.5), and the mean absolute error was 0.18 eV (20% of the mean size) in rev-vdW-DF2, 0.33 (37%) in r²SCAN+rVV10, 0.18 (21%) in optB88-vdW and 0.27 (30%) in RPBE. These are too few for a pass.", "A lower arrangement may exist. A fragment that is no step's reactant has seldom had such a start.", "Of 161 random states and tops on covered faces, a search twice as long from another seed found one lower by over 0.1 eV for 29 (18%), by 1.12 eV at most, and only a higher one for 25. It found one for 1 of the 2 that had none.", "In 14 random cases with no spin in the narrower cells, VASP's r²SCAN+rVV10 gave the saddles' heights over their two ends within 0.008 eV of this program's on average (1.0% of their mean size), and 0.04 eV at worst."], "search": "The learned potential PET-MAD relaxed 56 starts, and then 32 changes to the lowest. Some were set aside, as it bonded to a spectator (13 starts); one of the slab's atoms left its site (4 starts). Another learned potential relaxed the lowest again. DFT relaxed 2 of the proposed structures.", "reaction": "SiH4(g) → Si* + 2 H2(g)", "its_energy_eV": {"covered": {"rev-vdW-DF2": 1.05, "r²SCAN+rVV10": 0.73, "optB88-vdW": 1.42, "RPBE": 1.24, "range": "0.69 eV, 62% of their mean size (0.69 eV without RPBE)", "signs": "agree"}, "clean": {"rev-vdW-DF2": -0.19, "r²SCAN+rVV10": -0.07, "optB88-vdW": -0.02, "RPBE": 0.02}}, "rise_from_the_clean_face_eV": {"rev-vdW-DF2": 1.24, "r²SCAN+rVV10": 0.8, "optB88-vdW": 1.44, "RPBE": 1.23, "range": "0.64 eV, 54% of their mean size (0.64 eV without RPBE)", "signs": "agree"}, "in_rev-vdW-DF2": {"bonded": "Si to 2 Mo and 3 Si", "bonded_on_the_clean_face": "Si to 1 Mo and 4 Si", "bonds_to_the_slab_Å": {"Si1–Si(s)": [2.2, 2.27, 2.54], "Si1–Mo(s)": [2.62, 2.65]}, "bader_charge_e": 0.14, "work_function_eV": {"the_layer_alone": 5.82, "with_it": 5.8}, "wavenumbers_cm-1": "219 236 504", "to_the_nearest_spectators_Å": ["Si1–O(l) 3.19", "Si1–O(l) 3.19", "Si1–O(l) 3.33"], "structure_Å": "Si1 0.00 0.00 -0.58; Si(s) 0.40 -0.37 -3.06; Mo(s) -1.18 -2.06 -1.77; Mo(s) 1.98 1.24 -1.77; Si(s) -2.13 0.45 -1.21; Si(s) 1.91 -0.62 0.32; O(l) 2.08 -2.31 0.13; O(l) -2.99 -1.03 -0.96; O(l) -2.90 1.60 -0.31"}, "notes_on_the_results": {"doubts": ["Si*, with the layer, moves an atom of the slab by about 1.67 Å, so it doesn't simply lie on the face as that was cut."]}, "run_times": ["a search for a fragment's layers with the learned potential PET-MAD (105 atoms): 2,355 s on 16 vCPUs (AMD EPYC).", "anneals by molecular dynamics, and relaxations with a learned potential, and not DFT (99 atoms): 109 s on one shared H100.", "relaxations with a learned potential, and not DFT, 2 runs (99 to 100 atoms): 1 to 2 s each on one shared H100.", "rev-vdW-DF2 relaxation of a slab in our DFT code, 7 runs (99 to 100 atoms): 55 to 125 s each on 16 vCPUs (AMD EPYC).", "rev-vdW-DF2 single point on a slab in our DFT code, with a search for lower electronic states, 5 runs (99 to 100 atoms): 75 to 402 s each on 16 vCPUs (AMD EPYC, Intel Xeon).", "a search for a fragment's poses with the learned potential PET-MAD (85 atoms): 109 s on 16 vCPUs (AMD EPYC).", "a search for a fragment's poses among spectators with the learned potential PET-MAD (100 atoms): 402 s on 16 vCPUs (AMD EPYC).", "r²SCAN+rVV10 single point on a slab in our DFT code, with a search for lower electronic states, 2 runs (99 to 100 atoms): 98 to 102 s each on 16 vCPUs (AMD EPYC).", "optB88-vdW single point on a slab in our DFT code, with a search for lower electronic states, 2 runs (99 to 100 atoms): 34 to 38 s each on 16 vCPUs (AMD EPYC).", "RPBE single point on a slab in our DFT code, with a search for lower electronic states, 2 runs (99 to 100 atoms): 32 to 48 s each on 16 vCPUs (AMD EPYC, Intel Xeon).", "rev-vdW-DF2 force constants of an adsorbate by finite differences in our DFT code (100 atoms): 75 s on 16 vCPUs (Intel Xeon)."]}